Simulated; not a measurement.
{"molecule": "ZrCl2(NMe2)", "what": "How dichloro(dimethylamido)zirconium ionises, takes up an electron and breaks into ions, in the gas", "formula": "C2H6Cl2NZr", "ligands": {"NMe2": "dimethylamido"}, "about": "Each species is calculated as one molecule in vacuum, in its lowest form found. Molecules are chosen to fill series, and some have never been made.", "series": ["The ions of MCl2(NMe2), in the gas", "The ions of Zr(NMe2)X2, in the gas", "The ions of ZrCl2X, in the gas", "The ions of ZrClₙ(NMe2), in the gas", "The ions of ZrCl₃₋ₙ(NMe2)ₙ, in the gas", "The ions of ZrCl2(NMe2)ₙ, in the gas", "Ions by the loss of Cl from MCl2(NMe2), in the gas", "Ions by the loss of X from Zr(NMe2)X2, in the gas", "Ions by the loss of Cl from ZrCl2X, in the gas", "Ions by the loss of Cl from ZrClₙ(NMe2), in the gas", "Ions by the loss of Cl from ZrCl₃₋ₙ(NMe2)ₙ, in the gas", "Ions by the loss of Cl from ZrCl2(NMe2)ₙ, in the gas", "Ions by the loss of NMe2 from MCl2(NMe2), in the gas", "Ions by the loss of NMe2 from Zr(NMe2)X2, in the gas", "Ions by the loss of X from ZrCl2X, in the gas", "Ions by the loss of NMe2 from ZrClₙ(NMe2), in the gas", "Ions by the loss of NMe2 from ZrCl₃₋ₙ(NMe2)ₙ, in the gas"], "method": {"program": "PySCF 2.15.1, with density fitting. Our own code converges most of its orbitals, by direct minimisation, moves the atoms, and does some of its sums in a faster order.", "structures": "Relaxed in ωB97X-D3(BJ) and def2-TZVP (def2-SVP on C and H past 12 atoms), with core potentials beyond Kr, and with diffuse s and p functions for an anion. Differences of its forces gave the harmonic vibrations. Hirshfeld's charges and spins rest on spherical, spin-restricted Hartree–Fock atoms in their ground configurations, with fractional fillings.", "search": "A neutral's shapes, conformers and spins were searched with the learned potential OrbMol-v2, and then with DFT. Each ion was relaxed in its likely spins, first in def2-SVP, from the neutral's structure, from forms that the potential proposed and, with up to 8 atoms, from stretched and bent ones. NMe2⁺ also started with a hydrogen moved on to the radical's N, O or S. An ion is given in the lowest form that any start reached, even if its bonds changed. Other isomers weren't searched for, and may lie lower.", "energies": "Differences of single points on those structures, with all electrons and scalar relativity (X2C), in x2c-TZVPPall with diffuse s, p and d functions (on H, x2c-TZVPall with a diffuse s). Each electronic state is the lowest found in ωB97X-D3(BJ), and the other methods start from it. Open shells are unrestricted, and so is a singlet where that was found to lower it. The main method is ωB97M-V, whose VV10 term is added after convergence, and B2GP-PLYP is a double hybrid. Each species has the spin that is lowest in ωB97M-V, unless all three other functionals put another lower. PBE0, and r²SCAN more so, tend to spread a hole or an extra electron too widely, which makes such ions too stable. An anion counts only if it holds its electron, in ωB97M-V and at its own structure, since the energy of one that doesn't depends on the basis.", "CCSD(T)": "On BHandHLYP's determinant of the same state, in x2c-QZVPPall with diffuse s to f functions (on H, x2c-TZVPPall with diffuse s and p). The empty orbitals are cut to the natural ones with fillings over about 10⁻⁴, and MP2 adds the rest. The valence is correlated, with the outer core of groups 1 to 12 and the filled d shell of groups 13 and 14. It isn't extrapolated to a complete basis.", "shared_terms": "Every method's value includes the same spin–orbit shift, from two-component X2C with Boettger's screening, in a split-valence basis, with 30% exact and 70% non-collinear Slater exchange, whose spin part is scaled where a transition metal's spin would otherwise change. In tests that scaling itself lowered a state by up to 0.14 eV (2% of an ionisation energy), and which states had it isn't recorded. The shift can also miss much of a degenerate level's lowering, which matters most in small radicals of heavy metals. Adiabatic values and thresholds are for 0 K, with the same unscaled zero-point energies. Vertical ones have none. An affinity is positive where the anion lies below the neutral.", "neutrals_whose_search_was_refined_in_PBE0-D3(BJ)_in_dft": ["ZrCl2(NMe2)", "ZrCl2", "NMe2"]}, "checks_against_measurements": ["On 24 measured vertical ionisation energies of transition metals' compounds (d⁰ and d¹⁰ halides and oxides, metallocenes and two carbonyls), ωB97M-V is off by a mean of 0.22 eV (2.3%), which passes the limit of 5% that was set beforehand, as do its trends. It had no case like this one, so this counts as unchecked.", "On 23 measured adiabatic ionisation energies of transition metals' compounds (small oxides, carbonyls, Cp compounds and three monofluorides), ωB97M-V is off by a mean of 0.22 eV (2.9%), which passes the limit of 5% that was set beforehand, as do its trends. It had no case like this one, so this counts as unchecked.", "On 36 measured adiabatic electron affinities of transition metals' compounds (mostly oxides and carbonyls, with only two halides), ωB97M-V is off by a mean of 0.20 eV (9.8%), which passes the limit of 12% that was set beforehand, as do its trends. It had no case like this one, so this counts as unchecked.", "On 14 measured vertical detachment energies (two thirds of them of metal halides' closed-shell anions), ωB97M-V is off by a mean of 0.13 eV (2.7%), but that is too few to judge. It gave no value for 1 more. Its mean signed error is -2.0%, and its largest is 0.22 eV. Its differences between related molecules are 17% off, and 5 of the 5 that are clearly not zero have the right sign. The other methods' mean errors are PBE0-D3(BJ) 11.1% on 14, r²SCAN-D4 15.0% on 14, B2GP-PLYP-D3(BJ) 5.4% on 14, CCSD(T) 1.2% on 14.", "On 16 measured thresholds of dissociative ionisation (of halomethanes, three hydrides and three carbonyls), ωB97M-V is off by a mean of 0.25 eV (2.1%), which passes the limit of 3% that was set beforehand, as do its trends. It had no case like this one, so this counts as unchecked.", "Vertical affinities and the other thresholds have no check of their own."], "check_of_the_search": "120 of these molecules, of up to 25 atoms, were drawn at random and calculated again from other starts, with twice the search. Of 63 main-group ones, 59 kept their ionisation energies and adiabatic affinity within 0.05 eV (about 0.5% of an ionisation energy), and in 1 a value changed by over 0.2 eV or only one search found the ion. Of 57 with a transition metal, 54 kept their ionisation energies and adiabatic affinity within 0.05 eV (about 0.5% of an ionisation energy), and in none a value changed by over 0.2 eV or only one search found the ion.", "check_in_a_second_code": "Psi4 1.11 repeated ωB97M-V's single points for 56 small molecules drawn at random, from its own first guess and with no search for the electronic state. Of 99 adiabatic ionisation energies and affinities, 88 agree within 0.02 eV (about 0.2% of an ionisation energy, or 1% of an affinity), and 9 differ by over 0.1 eV. In 8 of those Psi4's total energies are the higher, as they would be if it stopped in a higher state. The median difference is 0.3 meV. ", "doubts": ["Some of these results are doubtful; see the notes after them."], "ionisation": {"vertical_ionisation_energy": {"eV": {"ωB97M-V": 6.93, "PBE0-D3(BJ)": 6.9, "r²SCAN-D4": 6.87, "B2GP-PLYP-D3(BJ)": 6.84, "CCSD(T)": 6.91}, "agreement": "They agree on its sign, and span 0.09 eV (1% of ωB97M-V's).", "of_which_eV": {"spin–orbit": 0.0}}, "adiabatic_ionisation_energy": {"eV": {"ωB97M-V": 6.82, "PBE0-D3(BJ)": 6.78, "r²SCAN-D4": 6.77, "B2GP-PLYP-D3(BJ)": 6.74, "CCSD(T)": 6.81}, "agreement": "They agree on its sign, and span 0.08 eV (1% of ωB97M-V's).", "of_which_eV": {"zero-point": 0.03, "spin–orbit": 0.0}}, "the_ion's_relaxation_from_the_neutral's_structure_in_ωB97M-V_eV": -0.14, "the_orbital_that_is_emptied_in_ωB97M-V": {"percent_on": {"Zr 4d": 69, "Zr 5s": 26, "beyond the free atoms' filled and partly filled shells": 4}, "rms_radius_Å": 1.6, "without_that_electron_it_is_a": "singlet"}}, "attachment": {"vertical_electron_affinity": {"eV": {"ωB97M-V": 0.71, "PBE0-D3(BJ)": 0.6, "r²SCAN-D4": 0.54, "B2GP-PLYP-D3(BJ)": 0.73, "CCSD(T)": 0.83}, "agreement": "They agree on its sign, and span 0.29 eV (41% of ωB97M-V's).", "of_which_eV": {"spin–orbit": 0.0}}, "adiabatic_electron_affinity": {"eV": {"ωB97M-V": 0.83, "PBE0-D3(BJ)": 0.67, "r²SCAN-D4": 0.62, "B2GP-PLYP-D3(BJ)": 0.79, "CCSD(T)": 0.91}, "agreement": "They agree on its sign, and span 0.29 eV (35% of ωB97M-V's).", "of_which_eV": {"zero-point": 0.03, "spin–orbit": 0.0}}, "anion's_vertical_detachment_energy": {"eV": {"ωB97M-V": 0.86, "PBE0-D3(BJ)": 0.71, "r²SCAN-D4": 0.65, "B2GP-PLYP-D3(BJ)": 0.83, "CCSD(T)": 0.95}, "agreement": "They agree on its sign, and span 0.30 eV (35% of ωB97M-V's).", "of_which_eV": {"spin–orbit": 0.0}}, "the_ion's_relaxation_from_the_neutral's_structure_in_ωB97M-V_eV": -0.08, "the_extra_electron's_orbital_in_the_relaxed_anion_in_ωB97M-V": {"percent_on": {"Zr 4d": 60, "Zr 5s": 36, "beyond the free atoms' filled and partly filled shells": 4}, "rms_radius_Å": 2.1, "without_that_electron_it_is_a": "doublet"}}, "breaking": {"a_threshold_is": "The least energy that an electron has to bring, for two parts at rest in their lowest forms. An ion can appear later than that, since no barrier or rate of breaking is calculated, and attachment happens only at the molecule's resonances, which aren't calculated either. A negative threshold means that the step gives out energy. To break a bond into neutrals or an ion pair, an electron usually has to excite the molecule first, which can take several eV more than the energy given. Only the breaks that are listed were calculated, and another, such as one within a ligand or the loss of H2 or HX, may need less.", "breaks": [{"parts": [{"species": "ZrCl(NMe2)", "name": "chloro(dimethylamido)zirconium", "spins": {"ZrCl(NMe2)": "triplet", "ZrCl(NMe2)⁺": "doublet", "ZrCl(NMe2)⁻": "doublet"}, "in_ωB97M-V_eV": {"adiabatic ionisation energy": 6.13, "adiabatic electron affinity": 0.92}}, {"species": "Cl", "name": "chlorine atom", "spins": {"Cl": "doublet", "Cl⁺": "triplet", "Cl⁻": "singlet"}, "in_ωB97M-V_eV": {"adiabatic ionisation energy": 12.99, "adiabatic electron affinity": 3.59}}], "thresholds": [{"bond dissociation energy at 0 K": "ZrCl2(NMe2) → ZrCl(NMe2) + Cl", "eV": {"ωB97M-V": 5.49, "PBE0-D3(BJ)": 5.37, "r²SCAN-D4": 5.42, "B2GP-PLYP-D3(BJ)": 5.49, "CCSD(T)": 5.49}, "agreement": "They agree on its sign, and span 0.12 eV (2% of ωB97M-V's).", "of_which_eV": {"zero-point": -0.04, "spin–orbit": -0.05}}, {"dissociative ionisation": "e⁻ + ZrCl2(NMe2) → ZrCl(NMe2)⁺ + Cl + 2 e⁻", "eV": {"ωB97M-V": 11.62, "PBE0-D3(BJ)": 11.56, "r²SCAN-D4": 11.58, "B2GP-PLYP-D3(BJ)": 11.61, "CCSD(T)": 11.64}, "agreement": "They agree on its sign, and span 0.08 eV (1% of ωB97M-V's).", "of_which_eV": {"zero-point": -0.02, "spin–orbit": -0.04}, "dissociation_energy_of_ZrCl2(NMe2)⁺_into_these_in_ωB97M-V_eV": 4.8}, {"dissociative ionisation": "e⁻ + ZrCl2(NMe2) → ZrCl(NMe2) + Cl⁺ + 2 e⁻", "eV": {"ωB97M-V": 18.48, "PBE0-D3(BJ)": 18.35, "r²SCAN-D4": 18.45, "B2GP-PLYP-D3(BJ)": 18.38, "CCSD(T)": 18.39}, "agreement": "They agree on its sign, and span 0.13 eV (1% of ωB97M-V's).", "of_which_eV": {"zero-point": -0.04, "spin–orbit": -0.02}, "dissociation_energy_of_ZrCl2(NMe2)⁺_into_these_in_ωB97M-V_eV": 11.65}, {"dissociative attachment": "e⁻ + ZrCl2(NMe2) → ZrCl(NMe2)⁻ + Cl", "eV": {"ωB97M-V": 4.57, "PBE0-D3(BJ)": 4.67, "r²SCAN-D4": 4.72, "B2GP-PLYP-D3(BJ)": 4.65, "CCSD(T)": 4.49}, "agreement": "They agree on its sign, and span 0.23 eV (5% of ωB97M-V's).", "of_which_eV": {"zero-point": -0.08, "spin–orbit": -0.06}, "dissociation_energy_of_ZrCl2(NMe2)⁻_into_these_in_ωB97M-V_eV": 5.39}, {"dissociative attachment": "e⁻ + ZrCl2(NMe2) → ZrCl(NMe2) + Cl⁻", "eV": {"ωB97M-V": 1.9, "PBE0-D3(BJ)": 1.85, "r²SCAN-D4": 1.85, "B2GP-PLYP-D3(BJ)": 1.98, "CCSD(T)": 1.97}, "agreement": "They agree on its sign, and span 0.13 eV (7% of ωB97M-V's).", "of_which_eV": {"zero-point": -0.04, "spin–orbit": -0.01}, "dissociation_energy_of_ZrCl2(NMe2)⁻_into_these_in_ωB97M-V_eV": 2.73}, {"ion pair": "e⁻ + ZrCl2(NMe2) → ZrCl(NMe2)⁺ + Cl⁻ + e⁻", "eV": {"ωB97M-V": 8.03, "PBE0-D3(BJ)": 8.04, "r²SCAN-D4": 8.01, "B2GP-PLYP-D3(BJ)": 8.1, "CCSD(T)": 8.12}, "agreement": "They agree on its sign, and span 0.11 eV (1% of ωB97M-V's).", "of_which_eV": {"zero-point": -0.02, "spin–orbit": 0.0}}]}, {"parts": [{"species": "ZrCl2", "name": "zirconium dichloride", "spins": {"ZrCl2": "triplet", "ZrCl2⁺": "doublet", "ZrCl2⁻": "doublet"}, "in_ωB97M-V_eV": {"adiabatic ionisation energy": 7.2, "adiabatic electron affinity": 1.56}}, {"species": "NMe2", "name": "dimethylaminyl radical", "spins": {"NMe2": "doublet", "NMe2⁺": "singlet", "NMe2⁻": "singlet"}, "in_ωB97M-V_eV": {"adiabatic ionisation energy, to NMe2⁺ (rearranged)": 5.76, "adiabatic electron affinity": 0.47}, "notes": ["NMe2⁺ has 1 stretched or broken C–H bond (1.97 Å) and 1 new N–H contact at a bonding distance (1.02 Å).", "In the search's def2-SVP, the lowest form with the neutral's bonds is a triplet 3.2 eV higher, which may not be a minimum."]}], "thresholds": [{"bond dissociation energy at 0 K": "ZrCl2(NMe2) → ZrCl2 + NMe2", "eV": {"ωB97M-V": 4.09, "PBE0-D3(BJ)": 4.02, "r²SCAN-D4": 3.96, "B2GP-PLYP-D3(BJ)": 4.23, "CCSD(T)": 4.27}, "agreement": "They agree on its sign, and span 0.31 eV (8% of ωB97M-V's).", "of_which_eV": {"zero-point": -0.13, "spin–orbit": -0.01}}, {"dissociative ionisation": "e⁻ + ZrCl2(NMe2) → ZrCl2⁺ + NMe2 + 2 e⁻", "eV": {"ωB97M-V": 11.29, "PBE0-D3(BJ)": 11.24, "r²SCAN-D4": 11.16, "B2GP-PLYP-D3(BJ)": 11.47, "CCSD(T)": 11.52}, "agreement": "They agree on its sign, and span 0.36 eV (3% of ωB97M-V's).", "of_which_eV": {"zero-point": -0.11, "spin–orbit": 0.0}, "dissociation_energy_of_ZrCl2(NMe2)⁺_into_these_in_ωB97M-V_eV": 4.47}, {"dissociative ionisation": "e⁻ + ZrCl2(NMe2) → ZrCl2 + NMe2⁺ (rearranged) + 2 e⁻", "eV": {"ωB97M-V": 9.85, "PBE0-D3(BJ)": 9.91, "r²SCAN-D4": 9.95, "B2GP-PLYP-D3(BJ)": 9.96, "CCSD(T)": 10.0}, "agreement": "They agree on its sign, and span 0.15 eV (2% of ωB97M-V's).", "of_which_eV": {"zero-point": 0.02, "spin–orbit": -0.01}, "dissociation_energy_of_ZrCl2(NMe2)⁺_into_these_in_ωB97M-V_eV": 3.03}, {"dissociative attachment": "e⁻ + ZrCl2(NMe2) → ZrCl2⁻ + NMe2", "eV": {"ωB97M-V": 2.54, "PBE0-D3(BJ)": 2.75, "r²SCAN-D4": 2.64, "B2GP-PLYP-D3(BJ)": 2.76, "CCSD(T)": 2.68}, "agreement": "They agree on its sign, and span 0.22 eV (9% of ωB97M-V's).", "of_which_eV": {"zero-point": -0.13, "spin–orbit": -0.03}, "dissociation_energy_of_ZrCl2(NMe2)⁻_into_these_in_ωB97M-V_eV": 3.36}, {"dissociative attachment": "e⁻ + ZrCl2(NMe2) → ZrCl2 + NMe2⁻", "eV": {"ωB97M-V": 3.63, "PBE0-D3(BJ)": 3.62, "r²SCAN-D4": 3.56, "B2GP-PLYP-D3(BJ)": 3.77, "CCSD(T)": 3.76}, "agreement": "They agree on its sign, and span 0.21 eV (6% of ωB97M-V's).", "of_which_eV": {"zero-point": -0.2, "spin–orbit": -0.01}, "dissociation_energy_of_ZrCl2(NMe2)⁻_into_these_in_ωB97M-V_eV": 4.45}, {"ion pair": "e⁻ + ZrCl2(NMe2) → ZrCl2⁻ + NMe2⁺ (rearranged) + e⁻", "eV": {"ωB97M-V": 8.29, "PBE0-D3(BJ)": 8.64, "r²SCAN-D4": 8.63, "B2GP-PLYP-D3(BJ)": 8.5, "CCSD(T)": 8.42}, "agreement": "They agree on its sign, and span 0.35 eV (4% of ωB97M-V's).", "of_which_eV": {"zero-point": 0.02, "spin–orbit": -0.03}}]}], "notes": ["In ωB97M-V the lowest dissociative ionisation here is e⁻ + ZrCl2(NMe2) → ZrCl2 + NMe2⁺ (rearranged) + 2 e⁻, at 9.85 eV. It's the lowest in the other methods too.", "Of the thresholds given, the lowest whose ion keeps its own bonds is e⁻ + ZrCl2(NMe2) → ZrCl2⁺ + NMe2 + 2 e⁻, at 11.29 eV.", "In ωB97M-V the lowest dissociative attachment here is e⁻ + ZrCl2(NMe2) → ZrCl(NMe2) + Cl⁻, at 1.90 eV. It's the lowest in the other methods too."]}, "structures": [{"species": "ZrCl2(NMe2)", "spin": "doublet", "⟨S²⟩_in_ωB97M-V": 0.75, "in_ωB97X-D3(BJ)": {"parts": [{"part": "Zr", "count": 1, "Hirshfeld_charge_e": 0.56, "Hirshfeld_spin": 0.95}, {"part": "Cl", "count": 2, "distances_Å": {"Zr–Cl": 2.362}, "Hirshfeld_charge_e": -0.24, "Hirshfeld_spin": 0.02}, {"part": "NMe2", "count": 1, "distances_Å": {"Zr–N": 1.989}, "Hirshfeld_charge_e": -0.08, "Hirshfeld_spin": 0.01}], "angles_degrees": {"Cl–Zr–Cl": [127], "Cl–Zr–N": [116, 117]}, "zero_point_energy_eV": 2.296, "atoms_Å": "Zr 0.000 0.000 0.000; Cl -0.685 2.242 0.287; Cl -1.261 -1.940 0.474; C 2.403 -1.600 -0.952; N 1.832 -0.282 -0.721; C 2.733 0.805 -1.067; H 1.689 -2.381 -0.676; H 2.662 -1.736 -2.009; H 3.311 -1.745 -0.354; H 3.005 0.767 -2.129; H 2.259 1.772 -0.874; H 3.655 0.757 -0.474"}}, {"species": "ZrCl2(NMe2)⁺", "spin": "singlet", "spins_relaxed": ["singlet", "triplet"], "starts_relaxed": {"by the learned potential": 26, "by DFT": 3}, "in_ωB97X-D3(BJ)": {"parts": [{"part": "Zr", "count": 1, "Hirshfeld_charge_e": 1.02}, {"part": "Cl", "count": 2, "distances_Å": {"Zr–Cl": 2.289}, "Hirshfeld_charge_e": -0.09}, {"part": "NMe2", "count": 1, "distances_Å": {"Zr–N": 1.929}, "Hirshfeld_charge_e": 0.15}], "angles_degrees": {"Cl–Zr–Cl": [118], "Cl–Zr–N": [112]}, "zero_point_energy_eV": 2.321, "atoms_Å": "Zr 0.000 0.000 0.000; Cl -0.858 2.092 -0.358; Cl -1.398 -1.798 -0.221; C 2.172 -1.597 -1.307; N 1.670 -0.269 -0.926; C 2.510 0.838 -1.407; H 1.516 -2.384 -0.928; H 2.219 -1.678 -2.395; H 3.172 -1.743 -0.893; H 2.565 0.813 -2.498; H 2.097 1.801 -1.102; H 3.517 0.740 -0.995"}}, {"species": "ZrCl2(NMe2)⁻", "spin": "singlet", "spins_relaxed": ["singlet", "triplet"], "electronic_energies_of_other_low_spins_over_this_one_eV": {"triplet": {"ωB97M-V": 0.25, "PBE0-D3(BJ)": 0.07, "r²SCAN-D4": 0.05, "B2GP-PLYP-D3(BJ)": 0.33}}, "starts_relaxed": {"by the learned potential": 44, "by DFT": 4}, "in_ωB97X-D3(BJ)": {"parts": [{"part": "Zr", "count": 1, "Hirshfeld_charge_e": 0.02}, {"part": "Cl", "count": 2, "distances_Å": {"Zr–Cl": 2.414}, "Hirshfeld_charge_e": -0.35}, {"part": "NMe2", "count": 1, "distances_Å": {"Zr–N": 2.036}, "Hirshfeld_charge_e": -0.32}], "angles_degrees": {"Cl–Zr–Cl": [132], "Cl–Zr–N": [114]}, "zero_point_energy_eV": 2.262, "atoms_Å": "Zr 0.000 0.000 0.000; Cl -0.497 2.302 0.531; Cl -1.323 -2.011 0.182; C 2.479 -1.598 -0.900; N 1.876 -0.298 -0.733; C 2.740 0.780 -1.148; H 1.794 -2.384 -0.568; H 2.731 -1.797 -1.955; H 3.407 -1.695 -0.312; H 3.018 0.695 -2.211; H 2.242 1.744 -1.013; H 3.674 0.801 -0.560"}}], "notes_on_the_results": {"doubts": ["The methods disagree on the spin of ZrCl(NMe2): the singlet is lower in ωB97M-V, by up to 0.02 eV. The relaxed ZrCl(NMe2) is taken as the triplet in every method."]}, "run_times": ["ωB97X-D3(BJ) relaxations of a neutral species, with its vibrations, and its single points in four functionals and with spin–orbit coupling, and its ions at that structure, its Hartree–Fock orbitals and its dipole in small fields, in PySCF, 2 runs (11 to 12 atoms): 1,423 to 2,030 s each on 8 vCPUs (AMD EPYC).", "CCSD(T) in a quadruple-zeta basis, in PySCF, 12 runs (11 to 12 atoms): 492 to 8,042 s each on 16 vCPUs (AMD EPYC, Intel Xeon).", "search over the ions' shapes, conformers and spins, with the learned potential OrbMol-v2, 4 runs (3 to 12 atoms): 17 to 78 s each on 4 vCPUs (AMD EPYC).", "ωB97X-D3(BJ) relaxations of a cation, with its vibrations, and its single points in four functionals and with spin–orbit coupling, in PySCF, 2 runs (11 to 12 atoms): 546 to 929 s each on 8 vCPUs (AMD EPYC).", "ωB97X-D3(BJ) relaxations of an anion, with its vibrations, and its single points in four functionals and with spin–orbit coupling, in PySCF, 2 runs (11 to 12 atoms): 1,235 to 1,776 s each on 8 vCPUs (AMD EPYC).", "search over shapes, conformers and spins, with the learned potential OrbMol-v2 (11 atoms): 44 s on 4 vCPUs (AMD EPYC).", "ωB97X-D3(BJ) relaxations of a neutral species, with its vibrations, and its single points in four functionals and with spin–orbit coupling, and its ions at that structure, its Hartree–Fock orbitals and its dipole in small fields, in PySCF, 3 runs (1 to 9 atoms): 20 to 455 s each on 4 vCPUs (AMD EPYC).", "CCSD(T) in a quadruple-zeta basis, in PySCF, 6 runs (1 to 9 atoms): 6 to 250 s each on 4 vCPUs (AMD EPYC, Intel Xeon).", "ωB97X-D3(BJ) relaxations of a cation, with its vibrations, and its single points in four functionals and with spin–orbit coupling, in PySCF, 3 runs (1 to 9 atoms): 14 to 237 s each on 4 vCPUs (AMD EPYC, Intel Xeon).", "ωB97X-D3(BJ) relaxations of an anion, with its vibrations, and its single points in four functionals and with spin–orbit coupling, in PySCF, 3 runs (1 to 9 atoms): 13 to 561 s each on 4 vCPUs (AMD EPYC).", "CCSD(T) in a quadruple-zeta basis, in PySCF, 3 runs (3 atoms): 173 to 997 s each on 8 vCPUs (AMD EPYC)."]}